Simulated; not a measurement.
{"formula": "GdIr2", "space_group": "Fd-3m", "property": "relaxed structure and ground state", "method": {"name": "RPBE", "program": "dft", "in_general": "The crystal is relaxed with density functional theory in a plane-wave PAW code, using RPBE, a GGA functional, with spin. DFT starts from a learned potential's guess (PET-MAD or PET-OMat) where that lies near the starting structure, and from the starting structure too where the guess goes far. A few collinear magnetic orders are tried wherever a moment survives, and the relaxation keeps the starting symmetry unless such an order lowers it. All this is at 0 K, for perfectly ordered crystals, without zero-point energy, spin–orbit coupling, a Hubbard U or long-range dispersion forces."}, "values": {"volume_Å3_per_atom": 18.68, "density_g_per_cm3": 16.05, "formation_energy_eV_per_atom": -0.766, "band_gap_eV": 0.0, "magnetic_order": "ferromagnetic", "net_spin_moment_μB_per_formula_unit": 7.01, "largest_atomic_spin_moment_μB": 6.99}, "structure": {"origin_choice": 2, "cell": {"a": 7.653}, "sites": [["Gd", "8a", 0.125, 0.125, 0.125], ["Ir", "16d", 0.5, 0.5, 0.5]], "relaxed_in": "RPBE", "starting_structure": "a measured one from the Crystallography Open Database", "before_relaxation": {"space_group": "Fd-3m", "origin_choice": 2, "cell": {"a": 7.55}, "sites": [["Gd", "8a", 0.125, 0.125, 0.125], ["Ir", "16d", 0.5, 0.5, 0.5]]}}, "measured": ["Measured at an unlisted temperature: a = 7.550 Å (Compton and Matthias, Acta Crystallographica 12, 651, 1959; COD 2310173). The relaxed volume is 4.2% larger."], "notes_on_the_results": {"notes": ["Relaxed GdIr₂: space group Fd-3m, 6 atoms in the primitive cell, 18.68 Å³ per atom, 16.05 g/cm³", "Neighbours: Gd has 12 Ir at 3.17 Å and 4 Gd at 3.31 Å. Ir has 6 Ir at 2.71 Å and 6 Gd at 3.17 Å [icosahedron].", "Formation energy: −0.766 eV per atom, from ferromagnetic hcp Gd (space group P6_3/mmc) and fcc Ir (space group Fm-3m).", "Magnetism: ferromagnetic, with a net moment of 7.01 μB per formula unit (μ₀M = 1.459 T). The moments within atomic spheres, whose radii are about 0.4 of each atom's shortest bond and so grow with it, are Gd 6.99, Ir −0.05 μB.", "This is the lowest state found from five collinear starts. On the structure relaxed from parallel spins, rougher runs with fewer k-points give the states these energies in meV per Gd, by the share of Gd–Gd pairs that are opposed: parallel, 0; 3/4 at 3.31 Å, +5.7; 1/4 at 3.31 Å, +7.2; half at 3.31 Å, +8.0; all at 3.31 Å, +8.9. With the full k-points, and relaxed only where that promised a gain, the best other state lies 6.5 meV per Gd higher.", "Band gap (RPBE): none, so it is a metal. The density of states at the Fermi level, averaged over about 0.1 eV, is 0.52 per eV per atom. Its spin polarisation is 11%, in favour of the majority spin."]}, "run_times": {"this_calculation": ["RPBE single point, 10 runs (spin-polarised): from 8 s (6 atoms, 5×5×5 k-mesh) to 45 s (12 atoms, 216 k-points, light settings) on 4 vCPUs (AMD EPYC), summing to 3.2 min.", "RPBE single point (12 atoms, 512 k-points, spin-polarised): 48 s on 16 vCPUs (AMD EPYC).", "RPBE relaxation (6 atoms, 7×7×7 k-mesh, spin-polarised, 4 steps): 13 s on 4 vCPUs (AMD EPYC).", "RPBE single point with band energies (6 atoms, 1,024 k-points, bands at 72 k-points, spin-polarised): 21 s on 4 vCPUs (Intel Xeon).", "Together these used 28 vCPU-minutes."]}}